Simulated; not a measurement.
{"formula": "NbAs", "space_group": "P-6m2", "property": "vacancy", "of": {"defect": "Nb vacancy", "charge": 0}, "method": {"name": "r²SCAN supercell, relaxed in a fixed cell", "program": "dft", "known_error": "In 25 pure metals the vacancy's energy was 0.3 eV from the measured one on average and up to 1.1 eV off; no alloy or metallic compound was checked, and of magnetic compounds only two oxides, whose O vacancies were 0.3 and 0.9 eV too high."}, "notes": ["It is in a supercell of 54 atoms that repeats every 10.3 Å.", "In the compound the chemical potential of Nb is at most its element's, and wherever it is lower, the vacancy costs less by as much."], "structure": {"cell": {"a": 3.427, "c": 3.461}, "sites": [["Nb", "1a", 0, 0, 0], ["As", "1d", "1/3", "2/3", 0.5]], "relaxed_in": "r²SCAN", "starting_structure": "a calculated one from the Alexandria database"}, "values": {"formation_energy_with_its_atom_put_in_its_element_eV": 3.85, "the_same_with_no_atom_moved_eV": 3.96, "element_as": "bcc Nb (space group Im-3m)", "change_of_net_moment_muB": 0.0}, "ground_state": {"method": "r²SCAN", "program": "dft", "energy_above_hull_meV_per_atom": 6, "magnetic_order": "none"}, "notes_on_the_results": {"notes": ["Relaxing moves the nearest atoms: 6 As by under 0.01 Å.", "A learned potential (PET-OMat) gave DFT its first guess, and found no other low minimum by pushing the atoms around this vacancy.", "The remaining notes are on the crystal's structure and ground state.", "The crystal lies 6 meV per atom above another structure of this formula, a measured one (COD 1537320) in space group I4_1md."]}, "run_times": {"this_property": ["The learned potential PET-OMat, relaxations of a supercell with a vacancy (53 atoms, 1 defect position): 27 s on 16 vCPUs (AMD EPYC).", "r²SCAN relaxation in a fixed cell, 2 runs (3×3×3 k-mesh): 28 s (54 atoms, 4 steps) and 35 s (53 atoms, 5 steps) on 16 vCPUs (AMD EPYC).", "r²SCAN single point, 4 runs (53 atoms): from 21 s (3×3×3 k-mesh) to 85 s (6×6×6 k-mesh) on 16 vCPUs (AMD EPYC), summing to 4.1 min.", "r²SCAN single point, 2 runs (2 atoms): 5 s (9×9×9 k-mesh) and 11 s (18×18×18 k-mesh) on 4 vCPUs (AMD EPYC).", "Together these used 91 vCPU-minutes.", "Its runs, timed or not, include those on the perfect crystal, but not any shared ones behind its element's energy."]}}